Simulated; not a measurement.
{"compound": "Hf(C5Me5)(BH4)2Cl", "formula": "C10H23B2ClHf", "g_per_mol": 378.9, "ligands_with_charges_guessed_from_their_bond_lengths": {"C5Me5": "Cc1c(C)c(C)[c-](C)c1C, bound by 5 C in the start", "BH4": "[BH4-], bound by 1 B and 3 H in the start", "Cl": "[Cl-], bound by 1 Cl in the start"}, "crystal": "This packing is hypothetical. The start is the measured structure of Zr(C5Me5)(BH4)2Cl (at 150 K, Liu et al., 2010, doi:10.1021/om1001843; COD 4065894), with its Zr replaced by Hf. A real crystal of the compound, if there is one, may pack or join in another way, which would probably make it less volatile. As it's used here, it's in P2_1/c and is made of molecules, with 4 C10H23B2ClHf in a primitive cell.", "method": "Plane-wave PAW DFT in VASP 6.6.1, at 520 eV, without spin–orbit coupling. rev-vdW-DF2 relaxed the crystal, with its cell and in its starting symmetry unless a mode at Γ proved clearly unstable, and the free molecule. r²SCAN-D4, r²SCAN+rVV10 and, in all but the dearest crystals, PBE0-D4 are single points on those structures. The compound is taken to stay this crystal and to evaporate whole: melting, other crystal forms, the loss of a ligand and decomposition weren't calculated, so a value doesn't show that it can be sublimed. Each molecule is in a cube that keeps it over 9 Å from its images, with a dipole correction. The crystal's k-mesh is 2×2×1 for its energies, in a primitive cell of 7.1×13.2×14.4 Å, and repeats over at least 10.5 Å for its relaxation. PBE0's exact exchange is cut off at 7 Å in both phases. No larger or smaller molecule was tried in the vapour. Its vibrations weren't calculated, so it has no vapour pressure, and the crystal's stability is untested.", "known_errors": ["In a check against measurements, rev-vdW-DF2 met our marks for enthalpies and temperatures, but missed our mark for changes between like compounds. They're mostly halides, carbonyls, cyclopentadienyls and β-diketonates, with no amide or alkoxide. Some vibrations, single points and gases' shapes were redone after its first scores.", "On 69 measured crystals the enthalpy's mean error was 13% in rev-vdW-DF2, 13% in r²SCAN-D4, 19% in r²SCAN+rVV10 and 11% in PBE0-D4, with biases of +8%, +3%, +17% and +3%. Part of that is the measurements', as two of one compound differ by 13% on average, in the 39 that have several. In rev-vdW-DF2 the change between 92 like pairs was off by 14 kJ/mol (81% of its mean size), with the right sign in 40 of the 53 changes of 10 kJ/mol or more.", "On 29, the kelvins at which a measured pressure is reached were off by 8%, 12%, 8% and 12%, in that order of methods, and the pressures by a mean 1.0, 1.6, 1.0 and 1.7 powers of ten. For the 16 metal-organics, hypothetical packings included, log10 of the calculated pressure over the measured one averaged +1.2, +1.9, +0.1 and +2.4, and 9 M(acac)3's entropies of sublimation were 12 to 20% too high, which r²SCAN+rVV10's high enthalpies offset.", "Hypothetical packings were off by 24% in 25 enthalpies and 15% in 6 temperatures, in rev-vdW-DF2. The worst temperature, ZrBr4's, was off by -44%.", "A second DFT program, our DFT code, repeated 44 early crystals' static energies on the same structures. It differed by a mean 1.5% in r²SCAN+rVV10, but was always lower in rev-vdW-DF2: by 4 to 7% for compounds with carbon, and by up to 18% for halides.", "In small crystals, 680 eV (six tested) or finer grids (five) moved the static energies by 0.6% at most. Another 3 Å on the least vacuum and the mesh's least repeat (eleven) moved them by up to 0.3%, or 2% in SbI3. A larger cell for the vibrations moved six crystals' entropies by up to 1.6%, and their lowest optical modes by up to 7%, but in 39 whose first cell had forces of over 0.04 eV/Å it moved the entropy by up to 6%, and in 17 of those a low mode by 10 to 58%. ", "For a random 30 early molecules of over 35 atoms, a longer search of the gas's shapes, from another seed, gained at most 0.6 kJ/mol (0.3% of the static energy). "], "spin": {"net_unpaired_electrons": "0", "about": "No other spin of the crystal's own molecule was calculated."}, "sublimation": [{"change": "Hf(C5Me5)(BH4)2Cl, crystal → Hf(C5Me5)(BH4)2Cl, gas", "static_energy_kJ_per_mol": {"rev-vdW-DF2": 110.2, "r²SCAN-D4": 91.0, "r²SCAN+rVV10": 107.7, "PBE0-D4": 91.3, "range": "19.2 kJ/mol, 19% of their mean size"}, "enthalpy_at_298_K_kJ_per_mol_guessed_as_2RT_less": {"rev-vdW-DF2": 105.2, "r²SCAN-D4": 86.0, "r²SCAN+rVV10": 102.7, "PBE0-D4": 86.3, "range": "19.2 kJ/mol, 20% of their mean size"}}], "parts_of_the_first_static_energy_kJ_per_mol": {"parting_the_rigid_molecules_in_rev-vdW-DF2": 112.2, "their_relaxing_in_the_gas_in_rev-vdW-DF2": -2.0, "the_D4_term_of_r²SCAN-D4": 56.3, "the_D4_term_of_PBE0-D4": 92.9}, "in_rev-vdW-DF2": {"mean_bonds_Å": {"relaxed_crystal": {"Hf–Cl": 2.397, "Hf–C": 2.478, "Hf–B": 2.315}, "gas": {"Hf–Cl": 2.381, "Hf–C": 2.491, "Hf–B": 2.309}}, "crystal": {"density_g_per_cm3": 1.854, "short_contacts_between_molecules_Å": {"B···H": 2.83, "Cl···H": 2.85, "C···B": 3.51}, "space_group": "P2_1/c", "hall_symbol": "-P 2ybc", "cell_Å_and_degrees": [7.139, 14.373, 14.684, 90.0, 115.757, 90.0], "fractional_sites": "Hf 0.0501 0.6574 0.7699; Cl 0.0904 0.5423 0.8953; C 0.2428 0.5846 0.5976; C 0.4871 0.5131 0.8268; C 0.1609 0.8014 0.6046; C 0.5465 0.6856 0.9720; C 0.3484 0.8640 0.8351; C 0.2939 0.6407 0.6915; C 0.4013 0.6086 0.7935; C 0.2549 0.7382 0.6943; C 0.4285 0.6864 0.8592; C 0.3399 0.7665 0.7979; B 0.7994 0.5884 0.6268; B 0.8911 0.7772 0.8159; H 0.3673 0.5917 0.5726; H 0.0963 0.6072 0.5347; H 0.2280 0.5101 0.6102; H 0.3861 0.4585 0.7771; H 0.5083 0.4990 0.9043; H 0.6416 0.5070 0.8271; H 0.2837 0.8327 0.5878; H 0.0556 0.7637 0.5362; H 0.0740 0.8595 0.6169; H 0.7140 0.6951 0.9940; H 0.5288 0.6193 0.0048; H 0.4971 0.7423 0.0072; H 0.4978 0.8965 0.8479; H 0.3366 0.8669 0.9073; H 0.2230 0.9073 0.7802; H 0.6863 0.5559 0.5464; H 0.8316 0.8470 0.8400; H 0.7238 0.5976 0.6875; H 0.9633 0.5423 0.6707; H 0.8629 0.6681 0.6164; H 0.9117 0.7887 0.7353; H 0.7803 0.7081 0.8035; H 0.0706 0.7558 0.8797"}, "gas": {"Hf(C5Me5)(BH4)2Cl": {"search": "The learned potential OrbMol-v2 relaxed 16 shaken starts, with any groups turned, and no other isomer tried. DFT relaxed the shape that it has in the crystal's start, and the potential's lowest. They ended within 0.3 kJ/mol. One ring was then turned halfway to its next atom and it was relaxed again, which gained under 0.3 kJ/mol, if anything.", "ligand_atoms_at_bonding_distance": "Hf has 2 B and 5 C and 1 Cl and 6 H", "dipole_D": 5.19, "structure_Å": "Hf 0.226 0.170 0.590; Cl 2.017 1.574 -0.108; C 0.157 -3.132 -0.741; C 1.476 -0.842 -2.543; C -2.560 -2.002 0.458; C -0.484 1.670 -2.516; C -3.008 0.924 -0.698; C -0.357 -1.737 -0.916; C 0.222 -0.718 -1.732; C -1.583 -1.231 -0.380; C -0.660 0.413 -1.720; C -1.781 0.089 -0.896; B 1.313 -1.360 1.936; B -0.979 1.578 1.967; H -0.331 -3.808 -1.465; H -0.046 -3.524 0.266; H 1.241 -3.194 -0.909; H 2.198 -1.529 -2.077; H 1.974 0.129 -2.665; H 1.246 -1.235 -3.548; H -3.271 -2.550 -0.185; H -2.057 -2.743 1.095; H -3.150 -1.342 1.110; H -0.931 1.556 -3.519; H 0.578 1.918 -2.646; H -0.969 2.531 -2.033; H -3.789 0.625 -1.418; H -2.805 1.993 -0.854; H -3.427 0.809 0.312; H 1.784 -2.272 2.549; H -1.743 2.249 2.598; H 1.534 -0.237 2.393; H 1.689 -1.340 0.741; H 0.056 -1.468 1.848; H -1.391 0.387 1.868; H 0.168 1.513 2.411; H -0.881 1.954 0.776"}}}, "run_times": ["r²SCAN single point on a molecule, to choose its spin, in VASP (37 atoms): 47 s on 16 vCPUs (AMD EPYC).", "rev-vdW-DF2 relaxation of a crystal and its cell in VASP (148 atoms): 1,183 s on 16 vCPUs (AMD EPYC).", "single points on a crystal, up to r²SCAN+rVV10, in VASP (148 atoms): 603 s on 16 vCPUs (AMD EPYC).", "single points on a crystal, up to PBE0, in VASP (148 atoms): 3,151 s on 16 vCPUs (AMD EPYC).", "rev-vdW-DF2 single point on a molecule in its crystal's shape, in VASP (37 atoms): 94 s on 16 vCPUs (AMD EPYC).", "a search of a molecule's shapes, with the learned potential OrbMol-v2 (37 atoms): 92 s on 8 vCPUs (AMD EPYC).", "rev-vdW-DF2 relaxation of a molecule in VASP, 3 runs (37 atoms): 458 to 795 s each on 16 vCPUs (AMD EPYC).", "single points on a molecule, up to r²SCAN+rVV10, in VASP (37 atoms): 249 s on 16 vCPUs (AMD EPYC).", "single points on a molecule, up to PBE0, in VASP (37 atoms): 348 s on 16 vCPUs (AMD EPYC)."]}